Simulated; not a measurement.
{"formula": "Pd12CuB4", "space_group": "Im-3", "property": "optical response and colour of a metal", "method": {"name": "r²SCAN", "program": "dft", "known_error": "In our tests on 21 metals, its reflectance near 633 nm missed the measured one by 4 percentage points in the median, but by 19 to 28 in copper, TiN and AuAl₂, and in an earlier test by 38 in VN."}, "notes": ["The spectrum is that of independent particles, without local fields or spin–orbit coupling. The free electrons' damping isn't calculated, but taken as 0.1 eV. The transitions between bands are smeared by 0.1 eV, and their lifetimes, which would smooth peaks and dips, are left out.", "A reflectance is a flat surface's at normal incidence, and the colour is that of its mirror reflection in daylight. They and ε are means over polarisations. The film is free-standing and has that mean ε, and the sunlight is AM1.5G. The sphere is far smaller than the wavelength, and a value for a range is a mean over photon energy.", "The lowest plasmon is taken as the first energy at which ε₁ rises through zero with an ε₂ under 2, or under 5 if that zero is sharp."], "values": {"unscreened_plasma_energy_of_free_electrons_eV": 3.64, "lowest_plasmon_eV": null, "interband_onset_eV": null, "reflectance_percent": {"450 nm": 46, "550 nm": 57, "633 nm": 57, "650 nm": 57}, "permittivity_at_633_nm": {"ε1": -2.5, "ε2": 21}, "interband_ε2": {"0.5 eV": 64, "0.75 eV": 37, "1 eV": 22, "1.25 eV": 21, "1.5 eV": 24, "2 eV": 20, "3 eV": 10, "5 eV": 8.1}, "plasmonic_quality_−ε1/ε2_at_633_nm": 0.12, "colour_CIELAB": {"L*": 80, "a*": -3, "b*": 9, "C*": 10}, "sunlight_absorbed_by_an_opaque_piece_percent": 42, "daylight_through_a_10_nm_film_percent": 25, "absorption_of_a_small_sphere_in_water_um2_per_um3": {"400 to 700 nm": 19, "700 to 1350 nm": 6.1}, "mean_interband_ε2_from_800_to_2500_nm": 30}, "structure": {"cell": {"a": 7.74}, "sites": [["Pd", "24g", 0, 0.1747, 0.3153], ["Cu", "2a", 0, 0, 0], ["B", "8c", 0.25, 0.25, 0.25]], "relaxed_in": "r²SCAN", "starting_structure": "a calculated one from the Alexandria database"}, "ground_state": {"method": "r²SCAN", "program": "dft", "energy_above_hull_meV_per_atom": 68, "magnetic_order": "none"}, "notes_on_the_results": {"notes": ["The mean ε₁ first rises through zero at 1.25 eV, but with an ε₂ of 21 that is too damped to count as a plasmon. The mean ε has no plasmon up to 24 eV.", "The mean ε₂ of the transitions between bands is already over 1 at 0.3 eV, the lowest energy that is looked at, so no onset is given.", "The absorption of a small sphere of it in water has no strong, clear peak between 0.5 and 5 eV, but rises to 59 μm² per μm³ by 5 eV. The sphere's plasmon needs ε₁ near −3.5 and a small ε₂."]}, "run_times": {"this_property": ["r²SCAN single point with independent-particle optics (17 atoms, 256 k-points, 258 bands, k·p interpolation between the k-points): 1.7 min on 4 vCPUs (Intel Xeon)."]}}